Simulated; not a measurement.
{"formula": "TbCuSb2", "space_group": "P4/nmm", "property": "relaxed structure and formation energy", "method": {"name": "r²SCAN", "program": "our DFT code", "known_error": "On compounds of trivalent lanthanides with 4f in the core in our tests, it missed measured volumes by 1.5% and five formation enthalpies by 0.1 eV per atom on average. Its competing phases and elements may have used one too. Put on one zero, their energies agreed within 0.13 meV per atom in nine of ten, but about one magnetic run in fifty ended in another state."}, "notes": ["A learned potential took the relaxation's first steps, and DFT finished it. No distortion of lower symmetry was looked for, except any that an order of spins or orbitals brings, so the crystal may be unstable against one.", "The values with spin–orbit coupling rest on a further run, with no atom moved. All the others leave it out. The coupling's change in the states at the Fermi level is from a coarse mesh of k-points, which in our tests left it up to 0.06 per eV per atom off.", "The hull is built from a list of measured and predicted phases of these elements, in the same method. Most of those were relaxed by a learned potential and then loosely by DFT, which in a few left the potential's cell as it was.", "The states at the Fermi level are averaged over about 0.1 eV.", "A label such as Sb1 counts that element's sites, in the structure's order.", "Our list of phases has no other structure of this formula, so none was compared.", "Tb is calculated as trivalent, with its 4f electrons held in the core, so their moment and levels are left out. Its PAW file is pslibrary's, regenerated with an added f projector that was set by agreement with VASP.", "Holding 4f in the core leaves false steps in formation energy from one lanthanide to the next. The energy above the hull mostly cancels these steps. A frozen 4f shell overstates the lanthanides' contraction. In our r²SCAN tests against measured cells, insulators' volumes were typically 2% too large with Pr or Nd and 1 to 2% too small with Dy to Tm, against 0.5% too large with Y, La or Lu.", "Its values with spin–orbit coupling are our DFT code's without it, plus the changes that VASP finds in r²SCAN, since our DFT code can't add it with our PAW files that hold 4f electrons in the core."], "structure": {"origin_choice": 2, "cell": {"a": 4.26, "c": 10.07}, "sites": [["Tb", "2c", 0.25, 0.25, 0.2516], ["Cu", "2a", 0.75, 0.25, 0], ["Sb", "2b", 0.75, 0.25, 0.5], ["Sb", "2c", 0.25, 0.25, 0.8427]], "relaxed_in": "r²SCAN", "before_relaxation": {"source": "a calculated one from the Materials Project", "space_group": "P4/nmm", "origin_choice": 2, "cell": {"a": 4.298, "c": 9.883}, "sites": [["Tb", "2c", 0.25, 0.25, 0.2525], ["Cu", "2a", 0.75, 0.25, 0], ["Sb", "2b", 0.75, 0.25, 0.5], ["Sb", "2c", 0.25, 0.25, 0.8434]]}}, "values": {"formation_energy_eV_per_atom": -0.721, "energy_above_hull_meV_per_atom": 0, "band_gap_eV": 0.0, "states_at_fermi_level_per_eV_per_atom": 0.3, "unenhanced_sommerfeld_coefficient_mJ_per_K2_per_mol_of_atoms": 0.71, "density_g_per_cm3": 8.47, "volume_Å3_per_atom": 22.84, "magnetic_order_without_4f_moments": "none", "formation_energy_with_spin_orbit_eV_per_atom": -0.718, "band_gap_with_spin_orbit_eV": 0.0, "states_at_fermi_level_with_spin_orbit_per_eV_per_atom": 0.31, "dimensions_of_bonding": 3, "is_polar": false, "nearest_neighbours_Å": {"Cu–Sb": 2.65, "Sb–Sb": 3.01, "Tb–Sb": 3.16}, "neighbours": {"Tb": "8 Sb (4 at 3.16 and 4 at 3.29 Å) and 4 Cu at 3.31 Å [distorted cuboctahedron]", "Cu": "4 Sb at 2.65 Å, 4 Cu at 3.01 Å and 4 Tb at 3.31 Å", "Sb1": "4 Sb at 3.01 Å and 4 Tb at 3.29 Å", "Sb2": "4 Cu at 2.65 Å and 4 Tb at 3.16 Å"}, "lowest_mixture_of_other_formulas": [{"formula": "Tb4Cu3Sb8", "space_group": "I-42m", "share_of_atoms": 0.938, "formation_energy_eV_per_atom": -0.763, "structure_is_by_analogy": true}, {"formula": "Cu", "share_of_atoms": 0.062}], "energy_above_that_mixture_meV_per_atom": -5}, "measured": ["The measured magnetic order is antiferromagnetic, collinear, with k = (1/2, 0, 0), at 1.4 K, by neutron diffraction, on a powder (Kolenda et al., Acta Physica Polonica B, 2001). The calculation holds the 4f electrons of Tb in the core, and so leaves out their moments.", "The measured ordered moment of its Tb atoms is 7.8 μB, at 1.4 K, by neutron diffraction, on a powder (Kolenda et al., Acta Physica Polonica B, 2001). The calculation holds the 4f electrons of Tb in the core, and so leaves out their moments.", "The measured Néel temperature is 9 K, by neutron diffraction and magnetometry (Kolenda et al., Acta Physica Polonica B, 2001). The calculation holds the 4f electrons of Tb in the core, and so leaves out their moments.", "The measured direction of the moments is along [110], at 1.4 K, by neutron diffraction, on a powder (Kolenda et al., Acta Physica Polonica B, 2001). The calculation holds the 4f electrons of Tb in the core, and so leaves out their moments.", "A real order can be non-collinear, or repeat over a longer distance than any of the few arrangements that are calculated.", "An ordered moment that is measured by neutrons includes the orbital part, and in an antiferromagnet is lowered by zero-point fluctuations of the spins, while a calculated one is the spin within a sphere.", "Measured: volume 22.33 Å³/atom (diffraction)."], "notes_on_the_results": {"notes": ["The formation energy is relative to hcp Tb (taken without spin, though weak 5d moments would lower it by about 20 meV per atom), fcc Cu and rhombohedral Sb.", "The relaxed crystal is itself among the listed phases, one from the Materials Project, and the Materials Project or the COD lists a sample in its space group.", "No lower state came from starting with parallel spins.", "Its electrons could fill whole bands, but these overlap the next by at least 1.03 eV."]}, "run_times": {"relaxation_and_ground_state": ["The learned potential PET-OMat, first guess at the structure, which DFT may not use (8 atoms): 10 s on 4 vCPUs (AMD EPYC).", "Our DFT code, r²SCAN single point, 5 runs (8 atoms): from 9 s (192 k-points, light settings) to 17 s (486 k-points) on 4 vCPUs (AMD EPYC), summing to 57 s.", "Our DFT code, r²SCAN relaxation (8 atoms, 216 k-points, 6 steps): 24 s on 4 vCPUs (AMD EPYC).", "Our DFT code, r²SCAN single point with band energies, 3 runs (8 atoms, 256 k-points): from 10 s (bands at 15 k-points) to 21 s (bands at 126 k-points) on 4 vCPUs (AMD EPYC), summing to 47 s.", "Our DFT code, r²SCAN single point with band energies (8 atoms, 256 k-points, bands at 378 k-points): 10 s on 16 vCPUs (AMD EPYC)."]}}